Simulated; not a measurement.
{"formula": "MgFe2SbO6", "space_group": "P1", "property": "magnetic ground state among collinear orders", "method": {"name": "r²SCAN+U (U = 2.5 eV on Fe)", "program": "dft", "known_error": "On oxides and halides with a U in our tests, it told rightly whether a magnet has a net moment or is an antiferromagnet in 158 of 184, missed measured ordered moments by 0.3 μB on average, and gave an order to 10 of 11 that really have none. Its competing phases and elements may have used any of our builds. Put on one zero, their energies agreed within 0.13 meV per atom in nine of ten, but about one magnetic run in fifty ended in another state."}, "notes": ["The moments are spins alone, and a site's is that within a sphere whose radius is about 0.4 of its atom's shortest bond.", "A label such as Fe1 counts that element's sites, in the structure's order.", "The values with spin–orbit coupling rest on a further run, with no atom moved and the spins started along c. All the others leave it out.", "In our tests on oxides, the gap in r²SCAN with a U missed measured ones by 0.5 eV on average, and was about as often too wide as too narrow.", "With a U, an order of the d orbitals can distort a crystal far more than it really does."], "caution": "Some of these results are doubtful; see the notes after them.", "values": {"magnetic_order": "ferrimagnetic", "kind_of_order_is_decided_in_this_method": true, "net_moment_μB_per_formula_unit": 1.0, "magnetisation_T": 0.11, "site_moments_μB": {"Fe1": -3.34, "Fe2": 3.95, "O5": 0.09, "O3": 0.07, "O1": 0.08, "O4": 0.05, "O6": 0.04, "O2": 0.07}, "with_spin_orbit": {"sizes_of_spin_moments_μB": {"Fe": {"from": 3.34, "to": 3.94}}, "net_spin_moment_μB_per_formula_unit": 1.0}, "without_it_on_the_same_k_points": {"sizes_of_spin_moments_μB": {"Fe": {"from": 3.34, "to": 3.95}}, "net_spin_moment_μB_per_formula_unit": 1.0}, "list_of_orders": [{"order": "the ground state's order (spins opposed in all of the Fe1–Fe2 pairs at 3.73 Å, all at 3.76 Å and all at 3.82 Å)", "energy_meV_per_magnetic_atom": -52}, {"order": "spins opposed in all of the Fe1–Fe2 pairs at 3.73 Å, none at 3.76 Å and all at 3.82 Å", "energy_meV_per_magnetic_atom": -42}, {"order": "spins opposed in half of the Fe1–Fe2 pairs at 3.73 Å, all at 3.76 Å and none at 3.82 Å", "energy_meV_per_magnetic_atom": -34}, {"order": "spins opposed in all of the Fe1–Fe2 pairs at 3.73 Å, none at 3.76 Å and none at 3.82 Å", "energy_meV_per_magnetic_atom": -34}, {"order": "parallel spins", "energy_meV_per_magnetic_atom": 0}]}, "structure": {"cell": {"a": 5.172, "b": 5.215, "c": 5.487, "alpha": 61.87, "beta": 62.41, "gamma": 60.36}, "sites": [["Mg", "1a", 0, 0, 0], ["Fe", "1a", 0.2135, 0.2055, 0.3613], ["Fe", "1a", 0.7096, 0.7097, 0.8688], ["Sb", "1a", 0.5047, 0.5047, 0.4846], ["O", "1a", 0.1153, 0.7743, 0.6918], ["O", "1a", 0.3134, 0.6106, 0.1888], ["O", "1a", 0.4134, 0.1139, 0.6874], ["O", "1a", 0.6157, 0.8828, 0.1936], ["O", "1a", 0.7769, 0.415, 0.696], ["O", "1a", 0.8898, 0.305, 0.1978]], "relaxed_in": "r²SCAN+U (U = 2.5 eV on Fe)", "starting_structure": "a calculated one from the Alexandria database"}, "ground_state": {"method": "r²SCAN+U", "program": "dft", "energy_above_hull_meV_per_atom": 43}, "notes_on_the_results": {"notes": ["By their coarse meshes of k-points, the list's energies can be several meV off.", "The crystal's structure is within 0.1 Å of space group R3.", "The crystal's relaxation began in space group R3 with 10 atoms in the primitive cell, and didn't keep that symmetry.", "Spins are opposed in all of the Fe1–Fe2 pairs at 3.75 Å and in all at 3.77 Å.", "This is the lowest state found from 17 collinear starts. The list's distances and energies, per Fe, are from rougher runs with fewer k-points, on the structure relaxed from parallel spins. With the two compared states relaxed and with the full k-points, this state lies 60 meV per Fe below parallel spins. The list leaves out further states, from −34 up.", "The electrons with a U may settle in several states, and this is the lowest that a search found in this cell. The orbitals with a U have less symmetry than the starting structure, and the atoms were free to follow."]}}